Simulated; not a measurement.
{"formula": "Li3Cr2O5", "space_group": "P-1", "property": "altermagnetism and spin splitting", "method": {"name": "r²SCAN+U (U = 1 eV on Cr)", "program": "dft", "known_error": "Its classing of a given order agreed with a second analysis for all 137 antiferromagnets in our tests, so it is as sure as the calculated order and structure."}, "notes": ["The remaining notes are on the crystal's structure and ground state.", "In our tests on oxides, the gap in r²SCAN with a U missed measured ones by 0.5 eV on average, and was about as often too wide as too narrow.", "r²SCAN+U can choose the wrong magnetic order, or give one to a crystal that really has none."], "structure": {"cell": {"a": 4.979, "b": 5.036, "c": 7.662, "alpha": 70.43, "beta": 70.66, "gamma": 79.88}, "sites": [["Li", "1a", 0, 0, 0], ["Li", "1h", 0.5, 0.5, 0.5], ["Li", "2i", 0.1099, 0.5047, 0.2919], ["Li", "2i", 0.2813, 0.4964, 0.9045], ["Cr", "2i", 0.1947, 0.9994, 0.6033], ["Cr", "2i", 0.4118, 0.0047, 0.193], ["O", "2i", 0.0632, 0.2308, 0.1635], ["O", "2i", 0.1572, 0.7757, 0.4386], ["O", "2i", 0.2731, 0.2216, 0.7436], ["O", "2i", 0.3752, 0.7737, 0.042], ["O", "2i", 0.4533, 0.2263, 0.3518]], "relaxed_in": "r²SCAN+U (U = 1 eV on Cr)", "starting_structure": "a guess, made by putting other elements into another crystal's structure, and relaxing or resizing it with learned potentials"}, "values": {"is_altermagnet": false, "largest_spin_moment_within_a_sphere_μB": 2.33}, "ground_state": {"method": "r²SCAN+U", "program": "dft", "energy_above_hull_meV_per_atom": 17, "magnetic_order": "antiferromagnetic"}, "notes_on_the_results": {"notes": ["In the calculated order, spins are parallel out to 2.81 Å, and opposed in all of the Cr1–Cr1 pairs at 2.88 Å and in all of the Cr1–Cr2 pairs at 2.90 Å. An element's sites are numbered as they come in the structure. The real crystal's pattern can be another.", "It isn't an altermagnet, since a translation takes one spin's atoms to the other's, which makes the two spins' bands the same at every k-point.", "The remaining notes are on the crystal's structure and ground state.", "Against the structure on which the magnetic orders were first compared, the change to the lowest one's structure shifts atoms by up to 0.09 Å.", "The search for the ground state also went on from the structure and moments of another calculation of this crystal, which had ended lower than its usual starts, and whose times aren't counted here. That calculation began from its own structure, in space group P-1, which may have been a measured one."]}}